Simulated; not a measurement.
{"formula": "Mg2ScWO6", "space_group": "P1", "property": "phonon spectrum", "method": {"name": "harmonic phonons by finite displacements in r²SCAN+U", "program": "The DFT code for the forces and phonopy 4.13 for the dynamical matrices, with our own scripts for the force constants, their interpolation and the sums", "known_error": "In our tests of r²SCAN on magnetic insulators, mostly with a U, the highest optical frequency at Γ, without any longitudinal shift, was typically 1% from the measured one and at worst 35% (17 crystals), and the entropy, which lacks the spins' part, up to 22% too low (4). Those tests had phonopy's usual interpolation, and not this one, which hasn't been tested against measurement. It's least sure for the softest sound waves, which it can make too stiff or too soft, and so for the displacements, above all in layers, chains or molecules."}, "notes": ["The force constants are from frozen waves at 8 distinct wavevectors, on a superlattice that is at least 10 Å across.", "The LO–TO splitting is from Born charges and ε∞ found by perturbation theory with PBEsol+U, on the crystal as relaxed in PBEsol+U, with a U of 6.2 eV on W, so the longitudinal modes and the highest frequency are less sure than the rest.", "The optical frequencies at Γ are without the shift of the longitudinal modes.", "The sums over the modes are given whether or not the crystal survives to each temperature, and leave out anharmonicity, thermal expansion and the spins' part.", "An instability between the calculated wavevectors could be missed, as could a weak one to a uniform strain.", "The Debye temperature is that of a Debye spectrum with the same mean frequency, and can lie far from the usual one, which rests on the sound waves.", "Wavevectors q are in the reciprocal axes of the conventional cell.", "The values leave out spin–orbit coupling.", "The remaining notes are on the crystal's structure and ground state.", "The gap in r²SCAN+U may be too narrow, but a U on Mo or W can also open a gap in a crystal that is really a metal.", "The magnetic orders were compared without spin–orbit coupling, which is strong on W, and can change which is lowest.", "r²SCAN+U can choose the wrong magnetic order, or give one to a crystal that really has none.", "A U can give moments to a compound with one d electron that really has none, as it does the metal SrVO₃, and VO₂, whose ions really pair."], "caution": "The crystal's structure or ground state is in some doubt; see the notes after the results.", "values": {"has_imaginary_modes": false, "highest_frequency_cm-1": 819, "optical_frequencies_at_gamma_cm-1": [199, 220, 229, 239, 246, 255, 279, 295, 304, 315, 321, 360, 363, 372, 381, 409, 411, 444, 464, 471, 511, 542, 556, 568, 603, 634, 792], "highest_longitudinal_frequency_at_gamma_cm-1": 816, "frequencies_at_zone_boundary_cm-1": {"q = (1/2, 1/2, 0)": [100, 125, 138, 159, 184, 224, 253, 263, 275, 276, 279, 297, 303, 316, 335, 365, 382, 407, 425, 439, 458, 474, 506, 530, 533, 553, 572, 647, 719, 796], "q = (1/2, 0, 1/2)": [107, 113, 133, 183, 190, 214, 247, 257, 264, 277, 287, 311, 318, 334, 357, 361, 374, 405, 417, 438, 452, 469, 489, 534, 549, 564, 587, 626, 721, 809], "q = (0, 1/2, 1/2)": [111, 116, 137, 176, 188, 224, 242, 252, 256, 270, 277, 286, 326, 330, 346, 362, 381, 401, 422, 431, 450, 490, 494, 536, 536, 560, 565, 646, 722, 793], "q = (0, 1/2, 0)": [112, 122, 134, 163, 181, 208, 248, 256, 279, 282, 297, 307, 325, 334, 349, 366, 374, 397, 400, 440, 441, 471, 492, 538, 547, 576, 595, 653, 728, 789], "q = (1/2, 0, 0)": [112, 118, 145, 165, 176, 203, 249, 256, 275, 291, 298, 309, 327, 335, 354, 362, 373, 387, 403, 430, 441, 476, 479, 536, 552, 571, 592, 633, 739, 804], "q = (0, 0, 1/2)": [113, 114, 147, 168, 173, 218, 253, 266, 271, 300, 304, 308, 329, 349, 361, 364, 372, 378, 406, 414, 468, 474, 488, 538, 555, 560, 600, 621, 750, 800], "q = (1/2, 1/2, 1/2)": [113, 117, 137, 166, 181, 203, 237, 267, 280, 281, 301, 309, 325, 336, 351, 362, 378, 393, 401, 428, 448, 474, 487, 530, 553, 576, 588, 625, 742, 811]}, "dispersion_cm-1": {"(ζ, 0, 0)": {"ζ = 0": [0, 0, 0, 200, 221, 230, 244, 253, 274, 284, 303, 307, 315, 322, 360, 365, 374, 393, 410, 427, 445, 470, 499, 534, 549, 566, 601, 617, 757, 798], "ζ = 1/4*": [68, 73, 123, 183, 205, 216, 245, 258, 273, 280, 292, 312, 322, 337, 344, 370, 380, 392, 401, 432, 436, 474, 492, 535, 557, 561, 597, 623, 748, 802], "ζ = 1/2": [112, 118, 145, 165, 176, 203, 249, 256, 275, 291, 298, 309, 327, 335, 354, 362, 373, 387, 403, 430, 441, 476, 479, 536, 552, 571, 592, 633, 739, 804]}, "(0, ζ, 0)": {"ζ = 0": [0, 0, 0, 201, 220, 233, 239, 249, 258, 285, 297, 303, 321, 335, 360, 367, 380, 391, 410, 421, 454, 465, 509, 529, 547, 566, 601, 632, 737, 794], "ζ = 1/4*": [68, 72, 118, 181, 204, 218, 242, 256, 270, 281, 286, 313, 328, 336, 347, 372, 378, 387, 408, 429, 445, 472, 500, 536, 550, 566, 596, 642, 733, 792], "ζ = 1/2": [112, 122, 134, 163, 181, 208, 248, 256, 279, 282, 297, 307, 325, 334, 349, 366, 374, 397, 400, 440, 441, 471, 492, 538, 547, 576, 595, 653, 728, 789]}, "(0, 0, ζ)": {"ζ = 0": [0, 0, 0, 200, 221, 229, 244, 250, 271, 288, 295, 311, 319, 360, 362, 371, 377, 390, 409, 417, 462, 465, 472, 522, 556, 568, 603, 622, 747, 798], "ζ = 1/4*": [66, 70, 111, 192, 203, 208, 250, 261, 279, 293, 302, 313, 329, 337, 362, 368, 376, 385, 410, 417, 464, 469, 479, 530, 555, 563, 602, 622, 748, 799], "ζ = 1/2": [113, 114, 147, 168, 173, 218, 253, 266, 271, 300, 304, 308, 329, 349, 361, 364, 372, 378, 406, 414, 468, 474, 488, 538, 555, 560, 600, 621, 750, 800]}}, "density_of_states": {"bin_width_cm-1": 50, "percent_of_modes": [0, 2, 8, 7, 6, 14, 12, 11, 9, 8, 5, 8, 3, 0, 3, 2, 2]}, "mean_frequency_cm-1": 379, "mean_frequency_by_element_cm-1": {"Mg": 322, "Sc": 289, "W": 184, "O": 446}, "debye_temperature_of_the_mean_frequency_K": 727, "widest_gap_cm-1": 63, "branch_groups": [{"branches": 3, "range_cm-1": [0, 147], "kinetic_energy_percent": {"W": 69, "O": 15}}, {"branches": 20, "range_cm-1": [159, 511], "kinetic_energy_percent": {"O": 55, "Mg": 28, "Sc": 13}}, {"branches": 5, "range_cm-1": [518, 656], "kinetic_energy_percent": {"O": 93}}, {"branches": 1, "range_cm-1": [719, 766], "kinetic_energy_percent": {"O": 90}}, {"branches": 1, "range_cm-1": [785, 819], "kinetic_energy_percent": {"O": 95}}], "zero_point_energy_meV_per_atom": 70.5, "vibrational_free_energy_meV_per_atom": {"50 K": 70, "100 K": 70, "200 K": 63, "298 K": 49, "600 K": -28, "1000 K": -185}, "vibrational_entropy_J_per_K_mol_atoms": {"50 K": 0.6, "100 K": 3.0, "200 K": 10.0, "298 K": 16.6, "600 K": 31.4, "1000 K": 43.5}, "isochoric_heat_capacity_J_per_K_mol_atoms": {"50 K": 1.6, "100 K": 6.1, "200 K": 14.3, "298 K": 18.7, "600 K": 23.0, "1000 K": 24.2}, "isochoric_specific_heat_at_298_K_J_per_g_K": 0.5, "mean_on_site_force_constant_N_per_m": {"Mg": 165, "Sc": 262, "W": 565, "O": 214}, "rms_displacement_along_one_axis_at_298_K_Å": {"Mg": 0.073, "Sc": 0.063, "W": 0.054, "O": 0.073}, "rms_displacement_along_one_axis_at_0_K_Å": {"Mg": 0.05, "Sc": 0.04, "W": 0.026, "O": 0.054}, "rms_displacement_by_axis_at_298_K_Å": {"Mg": {"a": 0.071, "b": 0.071, "c": 0.075}, "Sc": {"a": 0.062, "b": 0.063, "c": 0.064}, "W": {"a": 0.054, "b": 0.054, "c": 0.054}, "O": {"a": 0.071, "b": 0.072, "c": 0.074}}}, "structure": {"cell": {"a": 5.166, "b": 5.197, "c": 5.532, "alpha": 62.14, "beta": 62.84, "gamma": 60.59}, "sites": [["Mg", "1a", 0, 0, 0], ["Mg", "1a", 0.5027, 0.4853, 0.504], ["Sc", "1a", 0.2915, 0.2808, 0.1383], ["W", "1a", 0.7934, 0.7929, 0.6193], ["O", "1a", 0.056, 0.696, 0.818], ["O", "1a", 0.1793, 0.5836, 0.3327], ["O", "1a", 0.4081, 0.0714, 0.8177], ["O", "1a", 0.5933, 0.8849, 0.3381], ["O", "1a", 0.683, 0.4103, 0.8231], ["O", "1a", 0.8912, 0.1808, 0.3277]], "relaxed_in": "r²SCAN+U (U = 3 eV on W)", "starting_structure": "a calculated one from the Alexandria database"}, "ground_state": {"method": "r²SCAN+U", "program": "dft", "energy_above_hull_meV_per_atom": 57, "magnetic_order": "antiferromagnetic"}, "notes_on_the_results": {"notes": ["For the interpolation, each force constant, apart from the dipoles' part, which is summed by Ewald's method, is shared among its pair's periodic images, with weights that fall as the seventh power of their distance, and the shares are then adjusted to meet Born and Huang's conditions of rotational invariance and zero stress. That leaves the modes at the superlattice's own wavevectors as they were calculated.", "The zone's boundary is listed only where a wave doubles the cell. The softest mode there has 72% of its kinetic energy on W and 16% on O. W moves furthest.", "The forces are those of its calculated antiferromagnetic order at 0 K.", "The dispersion's lines are in the reciprocal axes of the conventional cell, and run from Γ up to the wave that doubles the primitive cell. A point with * is interpolated, which is least sure for the lowest branches, and can make a real mode imaginary, or an imaginary one real. At ζ = 0 the longitudinal modes have their shift for that direction.", "The remaining notes are on the crystal's structure and ground state.", "The lowest calculated mixture of competing phases rests on the fitted energy of W, with which that metal's compounds are usually off by 0.1 eV for each of its atoms, and seldom by over 0.3. Alloys and other metal-rich compounds of W are left out in r²SCAN+U, and one of them might lower the mixture."]}, "run_times": {"this_property": ["r²SCAN+U single point, 280 runs (spin-polarised): from 14 s (20 atoms, 108 k-points) to 93 s (40 atoms, 54 k-points) on 16 vCPUs, summing to 3.0 h.", "PBEsol+U single point, 4 runs (20 atoms, spin-polarised): from 13 s (24 k-points, light settings) to 27 s (48 k-points) on 4 vCPUs (AMD EPYC), summing to 78 s.", "PBEsol+U single point (20 atoms, 192 k-points, spin-polarised): 26 s on 16 vCPUs (AMD EPYC).", "PBEsol+U search for the lowest filling of the orbitals, 2 runs (20 atoms, 12 k-points, spin-polarised, light settings): 9 to 43 s each on 4 vCPUs (AMD EPYC).", "PBEsol+U relaxation (20 atoms, 48 k-points, spin-polarised, 7 steps): 24 s on 16 vCPUs (AMD EPYC).", "PBEsol+U single point with band energies, 3 runs (20 atoms, 192 k-points, spin-polarised): from 21 s (bands at 15 k-points) to 47 s (bands at 154 k-points) on 16 vCPUs (AMD EPYC), summing to 96 s.", "PBEsol+U DFPT permittivity and Born charges with their ground state (20 atoms, 72 k-points, further k-points of its own for the field's response, spin-polarised): 60 s on 16 vCPUs (AMD EPYC).", "phonopy, phonon spectrum and thermal properties from given force constants (10 atoms): 7 s on 4 vCPUs (AMD EPYC).", "phonopy, phonon spectrum and thermal properties from given force constants (10 atoms): 48 s on 1 vCPU (Intel Xeon).", "phonopy, phonon density of states from given force constants (10 atoms): 20 s on 1 vCPU (Intel Xeon).", "phonopy, phonon dispersion from given force constants (10 atoms): 1 s on 1 vCPU (Intel Xeon).", "Together these used 50 vCPU-hours."]}}